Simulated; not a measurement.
{"title": "H* + H* → H₂(g), at neighbouring atoms of two dimers in one row (Ge–H and Ge–H) on Ge(001)-2×1, strained by −1.5% in its plane", "sort": "recombinative desorption", "process": "epitaxy on Ge from the vapour, or its doping, pretreatment or contamination", "equation": "H* + H* → H₂(g)", "surface": "Ge(001)-2×1, strained by −1.5% in its plane: rows of dimers, eight to a cell. It is clean but for the reacting site. The site is neighbouring atoms of two dimers in one row (Ge and Ge), which each bear H. In the equation, * marks a group on the surface.", "series": [{"series": "recombinative desorption, as the strain changes (reaction: H* + H* → H₂(g); crystal: Ge; face: (001)-2×1; cover of the other sites: none; at neighbouring atoms of two dimers in one row (Ge–H and Ge–H))", "what_changes": "the strain", "here": "strained by −1.5% in its plane"}, {"series": "recombinative desorption, as the crystal changes (reaction: H* + H* → H₂(g); face: (001)-2×1; cover of the other sites: none; site: neighbouring atoms of two dimers in one row; strain: strained by −1.5% in its plane)", "what_changes": "the crystal", "here": "Ge, at neighbouring atoms of two dimers in one row (Ge–H and Ge–H)"}, {"series": "recombinative desorption, as the site changes (reaction: H* + H* → H₂(g); crystal: Ge; face: (001)-2×1; cover of the other sites: none; strain: strained by −1.5% in its plane)", "what_changes": "the site", "here": "at neighbouring atoms of two dimers in one row (Ge–H and Ge–H)"}, {"series": "recombinative desorption, as the reaction changes (crystal: Ge; face: (001)-2×1; cover of the other sites: none; site: neighbouring atoms of two dimers in one row; strain: strained by −1.5% in its plane)", "what_changes": "the reaction", "here": "H* + H* → H₂(g), at neighbouring atoms of two dimers in one row (Ge–H and Ge–H)"}, {"series": "recombinative desorption, as the cover of the other sites changes (reaction: H* + H* → H₂(g); crystal: Ge; face: (001)-2×1; strain: strained by −1.5% in its plane; at neighbouring atoms of two dimers in one row (Ge–H and Ge–H))", "what_changes": "the cover of the other sites", "here": "none"}], "method": {"slab": "The slab has 7 atomic layers, and was built, before its strain, at the bulk's r²SCAN+rVV10 lattice constants. Its lowest two layers are held, as is the underside's ending of H. The top's reconstruction and cover were chosen, and weren't tested against others. For this record DFT relaxed all but the 64 held atoms of the slab's 146 (Ge₁₁₂H₃₄), in a periodic cell of 15.76 by 15.76 Å at 90° (2.48 nm²) that is 25 Å high.", "dft": "Plane-wave PAW DFT in our DFT code, with a cutoff of 510 eV (around which the plane waves fade out), the single k-point (0.25, 0.25), Gaussian smearing of 0.02 eV and a dipole correction. Each gas is one molecule in a box, at the same cutoff. Structures were converged on r²SCAN+rVV10's own forces, to 0.03 eV/Å unless a doubt says otherwise, by our optimiser, in which a learned potential only chooses the next point. Each energy is then a single point with a search for lower electronic states, magnetic ones included. The values in HSE06-D3(BJ), rev-vdW-DF2 and RPBE are such single points on r²SCAN+rVV10's structures, and not those methods' own minima or saddles. RPBE has no dispersion term, so can put a state that dispersion binds, as it does a large adsorbed molecule, far too high.", "search": "Paths were searched with the potential PET-MAD (PET-MAD-S 1.6, learned from r²SCAN without spin), with D3(BJ) added. From 1 choice of reacting atoms it relaxed 109 poses with the bonds half made, tried to climb from 2 of them to saddles, and drove the bonds from 10 other starts, and found 12 paths, repeats included. 2 of the lowest paths were then tried in DFT. The record gives one that runs downhill from the gas if there is one, and otherwise the lowest, preferring those without side reactions. Each saddle has a negative curvature in DFT, and was followed down on both sides. A lower path, or another reaction altogether, may exist.", "zero_point_terms": "They are harmonic, from the vibrations of 9 atoms at and around the reacting bonds, with all the others held. Each is for r²SCAN+rVV10's own states, and needn't suit a method whose value is between others."}, "known_errors": ["This sort of step missed our check against measurements. Against 6 measured barriers to the desorption of H₂ from Si, Ge and diamond, and of HCl and HBr from Ge, with zero-point terms added and the lowest of our mechanisms for each, r²SCAN+rVV10 was off by 0.33 eV on average (15% of their mean size), and too high in 4. On the same structures the error was 0.34 eV (15%) in HSE06-D3(BJ), 0.43 eV (19%) in rev-vdW-DF2, 0.49 eV (21%) in RPBE. Of 8 differences over 0.3 eV between those cases, r²SCAN+rVV10 had the right sign in 8, and was off by 0.63 eV (39%) on average. Most of the references rest on desorption peaks with an assumed prefactor, and are uncertain by about 15%. The largest misses, on diamond, are each for one mechanism. ", "In 94 random steps of this kind, a second search with two to four times the tries found a path more than 0.1 eV lower, or one with no barrier, in 6, where barriers averaged 1.0 eV. Six slower ones hadn't ended, and neither search can find a mechanism that wasn't among its routes.", "On our structures, mostly of non-metals, VASP's single points repeated 133 of r²SCAN+rVV10's barriers to 0.008 eV on average (1% of their mean size), and 159 reaction energies to 0.012 eV (1%). A finer k-mesh moved such values by under 0.01 eV on average (under 1%), and by 0.17 eV at most.", "Energies are electronic ones, extrapolated to no smearing, with no zero-point, thermal or entropy terms and no spin–orbit coupling. They hold for this slab and coverage, and the slab's size wasn't varied for this case."], "reacting_bonds": {"site_and_mechanism": "the two groups join and leave", "bonds_to_form": ["H145–H146"], "bonds_to_break": ["Ge11–H145", "Ge15–H146"]}, "outcome": "One saddle was found on the path.", "values": [{"quantity": "barrier", "definition": "The energy of the saddle less that of the surface before the step.", "eV": {"r²SCAN+rVV10": 1.48, "HSE06-D3(BJ)": 1.56, "rev-vdW-DF2": 1.21, "RPBE": 1.24}, "agreement": "The slab's 3 methods with dispersion span 0.35 eV, or 24% of r²SCAN+rVV10's value.", "zero_point_term_to_add_eV": {"r²SCAN+rVV10": -0.11}}, {"quantity": "reverse barrier", "definition": "The energy of the saddle less that of the path's end.", "eV": {"r²SCAN+rVV10": 0.56, "HSE06-D3(BJ)": 0.73, "rev-vdW-DF2": 0.67, "RPBE": 0.78}, "agreement": "The slab's 3 methods with dispersion span 0.17 eV, or 30% of r²SCAN+rVV10's value.", "zero_point_term_to_add_eV": {"r²SCAN+rVV10": -0.03}}, {"quantity": "reaction energy", "definition": "The energy of the products apart less that of the surface before the step. It's negative where the step releases energy. The surface after is the lowest of 3 relaxed forms.", "eV": {"r²SCAN+rVV10": 0.99, "HSE06-D3(BJ)": 0.93, "rev-vdW-DF2": 0.6, "RPBE": 0.44}, "agreement": "The slab's 3 methods with dispersion agree on the sign, and span 0.39 eV, or 39% of r²SCAN+rVV10's value. RPBE, without dispersion, has the same sign as r²SCAN+rVV10.", "zero_point_term_to_add_eV": {"r²SCAN+rVV10": -0.13}}, {"quantity": "reaction energy before anything leaves", "definition": "The energy of the path's end less that of the surface before the step.", "eV": {"r²SCAN+rVV10": 0.92, "HSE06-D3(BJ)": 0.83, "rev-vdW-DF2": 0.54, "RPBE": 0.46}, "agreement": "The slab's 3 methods with dispersion agree on the sign, and span 0.38 eV, or 41% of r²SCAN+rVV10's value. RPBE, without dispersion, has the same sign as r²SCAN+rVV10.", "zero_point_term_to_add_eV": {"r²SCAN+rVV10": -0.08}}, {"quantity": "desorption energy of what leaves", "definition": "The energy of the products apart less that of the path's end. It includes the surface's relaxation afterwards, and no barrier to it was searched for.", "eV": {"r²SCAN+rVV10": 0.07, "HSE06-D3(BJ)": 0.1, "rev-vdW-DF2": 0.06, "RPBE": -0.02}, "agreement": "The slab's 3 methods with dispersion agree on the sign, and span 0.04 eV.", "zero_point_term_to_add_eV": {"r²SCAN+rVV10": -0.05}}], "rate_constants": {"about": "log₁₀ of rates in s⁻¹ over one saddle at one site, by harmonic transition-state theory. Each takes its method's energies, and r²SCAN+rVV10's quantum vibrations of the atoms that the zero-point terms cover, with those under 50 cm⁻¹ raised to that. The spread is that of the methods with dispersion. It isn't the whole error, since tunnelling, other paths, anharmonic motion and the other atoms' entropy are left out. None is given where a barrier is too low for the theory, or from a molecule that the method binds by under 3kT. They haven't been checked against measurements, and aren't rates of growth or etching.", "tables": [{"of": "From the surface before the step over the saddle.", "rates": [{"celsius": 300, "log10_per_second": {"r²SCAN+rVV10": 1.0, "HSE06-D3(BJ)": 0.3, "rev-vdW-DF2": 3.4, "RPBE": 3.1}, "spread_in_decades": 3.1}, {"celsius": 400, "log10_per_second": {"r²SCAN+rVV10": 2.9, "HSE06-D3(BJ)": 2.3, "rev-vdW-DF2": 4.9, "RPBE": 4.6}, "spread_in_decades": 2.6}, {"celsius": 500, "log10_per_second": {"r²SCAN+rVV10": 4.2, "HSE06-D3(BJ)": 3.7, "rev-vdW-DF2": 6.0, "RPBE": 5.8}, "spread_in_decades": 2.3}]}]}, "states": {"about": "All of these are r²SCAN+rVV10's, unless a key names another method. An atom's number is its place in the cell, and a bonded neighbour is any atom within about 1.3 times the sum of the covalent radii, which at a saddle can be a mere contact. Energies count from the surface before the step, with any arriving gas far away. An imaginary wavenumber is from DFT's curvature along a direction that the optimiser's model gave, so its size is a lower limit. Stiff vibrations are the harmonic ones above 1300 cm⁻¹, of the atoms around the reacting bonds alone. Bader's charges are left out where their basins were doubtful, and on a slab with covalent bonds between like atoms, where their signs can mislead. Löwdin's are on another scale, and are too positive by the electrons that their orbitals miss, as their mean shows. A slab's gap and edges are those of the whole thin slab at its k-points, surface states and underside included, so they aren't the material's own. Those points omit Γ, so they can overstate even the slab's gap, and serve only to compare states. Where a molecule has no bound empty level, its LUMO is a state of its box. The dipole is the whole cell's, and is positive where its positive end is on top.", "in_order": [{"state": "the surface before the step", "is": "a minimum", "energy_eV": 0.0, "lengths_Å": {"H145–H146": 3.99, "Ge11–H145": 1.54, "Ge15–H146": 1.54}, "stiff_vibrations_per_cm": [2027, 2061], "bonded_neighbours_Å": {"Ge11": "H145 1.54, Ge27 2.44, Ge23 2.45, Ge12 2.58", "Ge15": "H146 1.54, Ge31 2.43, Ge27 2.44, Ge16 2.49", "H145": "Ge11 1.54", "H146": "Ge15 1.54"}, "loewdin_charges_e": {"Ge11": 0.07, "Ge15": 0.1, "H145": -0.03, "H146": -0.01, "mean of all atoms": 0.03}, "gap_eV": {"r²SCAN+rVV10": 0.79, "HSE06-D3(BJ)": 1.13}, "band_edges_from_the_vacuum_eV": {"r²SCAN+rVV10": {"highest_filled": -5.12, "lowest_empty": -4.33}, "HSE06-D3(BJ)": {"highest_filled": -5.22, "lowest_empty": -4.09}}, "dipole_e_Å": -0.09}, {"state": "the path's start", "is": "a minimum", "energy_eV": 0.0, "lengths_Å": {"H145–H146": 3.99, "Ge11–H145": 1.54, "Ge15–H146": 1.54}}, {"state": "the saddle", "is": "a saddle", "energy_eV": 1.48, "lengths_Å": {"H145–H146": 1.05, "Ge11–H145": 1.81, "Ge15–H146": 1.83}, "angles_deg": {"Ge11–H145–H146": 131, "Ge15–H146–H145": 136}, "imaginary_wavenumber_per_cm": 975, "bonded_neighbours_Å": {"Ge11": "H145 1.81, Ge27 2.42, Ge23 2.51, Ge12 2.58", "Ge15": "H146 1.83, Ge27 2.43, Ge16 2.49, Ge31 2.51", "H145": "Ge11 1.81", "H146": "Ge15 1.83"}, "loewdin_charges_e": {"Ge11": 0.09, "Ge15": -0.01, "H145": -0.01, "H146": 0.04, "mean of all atoms": 0.03}, "gap_eV": {"r²SCAN+rVV10": 0.81, "HSE06-D3(BJ)": 1.17}, "dipole_e_Å": -0.08}, {"state": "the path's end", "is": "a minimum", "energy_eV": 0.92, "lengths_Å": {"H145–H146": 0.75, "Ge11–H145": 2.95, "Ge15–H146": 4.05}, "stiff_vibrations_per_cm": [4357], "bonded_neighbours_Å": {"Ge11": "Ge23 2.43, Ge27 2.43, Ge12 2.53", "Ge15": "Ge27 2.51, Ge31 2.51, Ge16 2.52", "H145": "H146 0.75", "H146": "H145 0.75"}, "loewdin_charges_e": {"Ge11": 0.21, "Ge15": -0.1, "H145": 0.05, "H146": 0.04, "mean of all atoms": 0.03}, "gap_eV": {"r²SCAN+rVV10": 0.8, "HSE06-D3(BJ)": 1.17}, "dipole_e_Å": -0.07}, {"state": "the surface after the step", "is": "a minimum", "bonded_neighbours_Å": {"Ge11": "Ge23 2.51, Ge27 2.51, Ge12 2.53", "Ge15": "Ge31 2.43, Ge27 2.43, Ge16 2.52"}, "loewdin_charges_e": {"Ge11": -0.09, "Ge15": 0.21, "mean of all atoms": 0.03}, "gap_eV": {"r²SCAN+rVV10": 0.79, "HSE06-D3(BJ)": 1.16}, "band_edges_from_the_vacuum_eV": {"r²SCAN+rVV10": {"highest_filled": -5.12, "lowest_empty": -4.32}, "HSE06-D3(BJ)": {"highest_filled": -5.21, "lowest_empty": -4.06}}, "dipole_e_Å": -0.1}, {"state": "the leaving gas", "is": "a molecule of H₂", "lengths_Å": {"H145–H146": 0.74}, "stiff_vibrations_per_cm": [4429], "bonded_neighbours_Å": {"H145": "H146 0.74", "H146": "H145 0.74"}, "loewdin_charges_e": {"H145": 0.04, "H146": 0.04, "mean of all atoms": 0.04}, "homo_lumo_gap_eV": {"r²SCAN+rVV10": 10.91, "HSE06-D3(BJ)": 11.49}}]}, "structures": {"about": "Positions in Å of the reacting groups and the atoms that hold them, with the vacuum along +z. The slab is periodic in its plane, so two bonded atoms may be printed a cell apart. The minima and saddles are r²SCAN+rVV10's.", "the path's start": "Ge11 8.67 7.85 15.49; Ge12 11.21 7.87 15.90; Ge15 8.58 11.81 15.37; Ge16 11.04 11.80 14.98; Ge23 7.99 5.86 14.23; Ge27 7.95 9.78 14.18; Ge31 7.93 13.80 14.14; H145 7.93 7.88 16.85; H146 8.23 11.86 16.87", "the saddle": "Ge11 8.74 8.05 15.37; Ge12 11.26 7.92 15.90; Ge15 8.53 11.60 15.50; Ge16 10.96 11.77 14.97; Ge23 7.96 5.90 14.35; Ge27 8.01 9.84 13.91; Ge31 7.90 13.71 14.29; H145 8.26 9.20 16.69; H146 8.28 10.26 16.71", "the path's end": "Ge11 8.86 7.87 15.02; Ge12 11.24 7.88 15.86; Ge15 8.46 11.81 15.86; Ge16 10.84 11.82 15.02; Ge23 7.96 5.77 14.21; Ge27 7.96 9.98 14.21; Ge31 7.96 13.65 14.22; H145 7.52 7.52 17.62; H146 7.51 8.26 17.56"}, "run_times": ["relaxations with the learned potential PET-MAD and D3(BJ) (146 atoms): 35 s on 8 vCPUs (Intel Xeon).", "r²SCAN+rVV10 relaxation in our DFT code, with the learned potential PET-MAD choosing the steps, 9 runs (144 to 148 atoms): 57 to 852 s each on 16 vCPUs (AMD EPYC, Intel Xeon, Intel Xeon 6975P-C).", "r²SCAN+rVV10 single point in our DFT code, with a search for lower electronic states, 11 runs (144 to 146 atoms): 270 to 1,756 s each on 16 vCPUs (AMD EPYC, Intel Xeon).", "search for the step's paths with the learned potential PET-MAD and D3(BJ) (146 atoms): 935 s on 16 vCPUs (AMD EPYC).", "r²SCAN+rVV10 search for saddles and their ends in our DFT code, with the learned potential PET-MAD choosing the steps (146 atoms): 3,158 s on 16 vCPUs (AMD EPYC).", "r²SCAN+rVV10 relaxation of a molecule in our DFT code, with the learned potential PET-MAD choosing the steps (2 atoms): 44 s on 8 vCPUs (Intel Xeon).", "r²SCAN+rVV10 single point of a molecule in our DFT code, with a search for lower electronic states (2 atoms): 175 s on 8 vCPUs (Intel Xeon).", "rev-vdW-DF2 single point of a molecule in our DFT code, with a search for lower electronic states (2 atoms): 21 s on 8 vCPUs (AMD EPYC 9755).", "RPBE single point of a molecule in our DFT code, with a search for lower electronic states (2 atoms): 12 s on 8 vCPUs (AMD EPYC 9755).", "HSE06-D3(BJ) single point of a molecule in our DFT code, with a search for lower electronic states (2 atoms): 18 s on 8 vCPUs (AMD EPYC 9755).", "rev-vdW-DF2 single point in our DFT code, with a search for lower electronic states (146 atoms): 131 s on 16 vCPUs (AMD EPYC).", "RPBE single point in our DFT code, with a search for lower electronic states (146 atoms): 384 s on 16 vCPUs (AMD EPYC 9755).", "a run of our DFT code that needed more memory, 2 runs (144 to 146 atoms): 486 to 657 s each on 16 vCPUs (AMD EPYC).", "HSE06-D3(BJ) single point in our DFT code, with a search for lower electronic states (146 atoms): 1,006 s on 32 vCPUs (AMD EPYC).", "rev-vdW-DF2 single points on 3 structures in our DFT code, with a search for lower electronic states (146 atoms): 600 s on 16 vCPUs (Intel Xeon).", "RPBE single points on 3 structures in our DFT code, with a search for lower electronic states (146 atoms): 1,509 s on 16 vCPUs (Intel Xeon).", "HSE06-D3(BJ) single points on 3 structures in our DFT code, with a search for lower electronic states (146 atoms): 4,210 s on 32 vCPUs (Intel Xeon).", "r²SCAN+rVV10 force constants by finite differences in our DFT code, 4 runs (144 to 146 atoms): 1,224 to 2,704 s each on 16 vCPUs (AMD EPYC, AMD EPYC 9755, Intel Xeon).", "r²SCAN+rVV10 force constants by finite differences in our DFT code (2 atoms): 56 s on 8 vCPUs (AMD EPYC 9755)."]}